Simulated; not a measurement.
{"material": "amorphous Sn₆₉W₁₇Ga₁₄ oxide", "family": "amorphous oxide semiconductors", "design": {"base": "Sn", "second": "W", "second_percent": 17, "third": "Ga", "third_percent": 14, "fourth": null, "fourth_percent": 0}, "nominal_atomic_percent": {"Ga": 4.52, "O": 67.74, "Sn": 22.26, "W": 5.48}, "method": "One cell of this glass, which learned potentials quenched from the melt and DFT then relaxed. One cell's values scatter about the glass's. Springs kept the hot anions from pairing. So fast a quench leaves more disorder than a real glass has, and the composition may really crystallise or unmix. VASP then calculated the cells in r²SCAN+rVV10 at one k-point, without spin. A cell counts as relaxed if no force is over 0.15 eV/Å. A learned potential proposes how the ions follow a strain or a field, and directions in which it slides are pinned. That can leave one cell's modulus a fifth too high. The moduli are Voigt's averages, an upper bound. Neighbours are counted within 1.32 times the cation's usual distance to its three nearest anions, and their means are over the cations. The mean bond length averages each kind of bond's median. The formation energy is from the elements' crystals and molecules, whose runs had their own cutoff and k-meshes, with no correction. The electrons' responses are plain r²SCAN's. The spectrum is of independent electrons on a finer mesh, with the empty bands raised by HSE06's shift. Tauc's line is fitted where α is 30,000 to 200,000 per cm, and no gap is given where it ends well below the cells' lowest transitions. The index is at 633 nm, from ε∞ in a finite field, with that spectrum's dispersion.", "check_against_measurements": {"summary": "Against measurements on dense films and bulk glasses of oxides and oxynitrides, this method's mean error, and its root-mean-square error in a change, were: density 1% low and 5% (45 cases); Young's modulus 18% low and 21% (29 cases); index 1% high and 3% (34 cases); dielectric constant κ 3% low and 37% (76 cases); Tauc gap 13% low and 23% (31 cases, and 1 with no value). Over amorphous materials of all sorts, they were 1% high and 2% for 50 bond lengths, and 1% high and 13% for 53 coordination numbers. No formation energy or thermal conductivity was compared.", "properties": {"density": {"bar": "met", "least_change_taken_as_resolved": "12%"}, "Young's modulus": {"bar": "missed, with an error in a change of 21% (23% among films), against a bar of 11% and 64% for predicting no change", "least_change_taken_as_resolved": "26%"}, "refractive index": {"bar": "missed, with an error in a change of 4.1% among films, against a bar of 3.5% and 19% for predicting no change", "least_change_taken_as_resolved": "7%"}, "dielectric constant κ": {"bar": "missed, with an error in a change of 37% (45% among films), against a bar of 15% and 90% for predicting no change", "least_change_taken_as_resolved": "57%"}, "mean bond length": {"bar": "missed, with an error in a change of 2.7% among films, against a bar of 2% and 22% for predicting no change", "least_change_taken_as_resolved": "4%"}, "mean coordination number": {"bar": "missed, with an error in a change of 13% (15% among films), against a bar of 10% and 69% for predicting no change", "least_change_taken_as_resolved": "17%"}}}, "atoms_in_the_cell": {"Ga": 4, "O": 65, "Sn": 22, "W": 5}, "density_g_per_cm3": 6.642, "youngs_modulus_gpa": 132.347, "mean_coordination": 5.677, "mean_bond_length_angstrom": 2.016, "formation_energy_ev_per_atom": -1.89, "bulk_modulus_gpa": 106.821, "shear_modulus_gpa": 51.158, "failures": [], "structure_from_the_learned_potential": {"cubic_cell_side_angstrom": 10.689, "positions_angstrom": {"Ga": [[1.956, 7.365, 2.918], [9.191, 4.231, 10.517], [10.612, 1.005, 5.012], [9.728, 5.764, 2.636]], "O": [[5.492, 6.268, 10.073], [9.655, 9.811, 1.318], [5.899, 6.142, 7.297], [1.178, 4.646, 4.912], [5.937, 7.144, 4.475], [9.487, 8.782, 5.02], [1.297, 3.616, 0.646], [5.403, 4.102, 3.38], [6.788, 9.176, 8.596], [7.92, 2.827, 8.426], [5.803, 1.034, 9.231], [3.234, 2.472, 9.643], [9.155, 7.407, 10.374], [1.79, 9.051, 7.079], [3.236, 7.558, 0.125], [8.258, 7.441, 2.457], [0.943, 7.218, 9.665], [10.515, 3.996, 2.751], [0.979, 10.003, 5.065], [6.285, 1.8, 3.606], [3.097, 0.426, 8.002], [4.246, 4.024, 0.946], [10.062, 3.193, 6.545], [3.511, 7.615, 3.992], [8.727, 0.406, 8.967], [10.522, 4.761, 9.269], [7.091, 3.609, 5.858], [6.688, 2.921, 0.858], [4.096, 1.949, 6.078], [3.456, 10.539, 4.045], [0.37, 6.835, 1.951], [9.113, 5.91, 4.425], [4.779, 9.372, 2.083], [0.459, 6.615, 6.921], [2.45, 3.978, 7.446], [5.535, 6.225, 1.772], [5.297, 3.793, 8.104], [7.265, 8.427, 6.268], [8.768, 5.717, 7.188], [9.3, 2.448, 10.669], [6.691, 8.409, 0.498], [1.003, 7.36, 4.609], [4.312, 1.508, 1.968], [0.788, 2.021, 8.941], [2.501, 3.087, 3.287], [1.229, 9.673, 9.852], [8.576, 5.121, 1.34], [3.494, 7.146, 7.46], [7.057, 9.486, 3.704], [3.141, 5.256, 9.593], [1.726, 8.966, 1.964], [3.067, 5.917, 2.193], [3.695, 10.497, 0.05], [0.319, 1.4, 3.222], [3.934, 4.898, 5.427], [6.901, 0.207, 0.745], [7.81, 5.212, 9.632], [7.008, 0.665, 6.315], [9.769, 0.444, 6.63], [1.541, 1.639, 5.75], [1.735, 1.13, 1.184], [9.787, 8.53, 7.583], [4.631, 9.454, 6.019], [4.387, 8.895, 8.891], [8.862, 1.764, 4.51]], "Sn": [[7.18, 4.592, 7.758], [4.985, 9.071, 4.029], [9.927, 6.721, 8.628], [4.018, 5.272, 7.482], [7.818, 9.427, 1.83], [8.252, 9.873, 7.369], [7.554, 1.636, 10.162], [2.122, 0.769, 9.871], [3.1, 10.475, 2.014], [7.888, 7.644, 4.482], [2.836, 0.02, 5.993], [5.544, 9.831, 10.24], [2.568, 3.34, 5.42], [10.262, 5.037, 5.901], [4.557, 5.887, 3.695], [7.299, 6.507, 0.526], [9.731, 1.937, 8.024], [1.69, 3.843, 9.385], [2.468, 8.273, 8.88], [4.441, 1.966, 8.091], [0.185, 8.421, 0.592], [5.495, 8.153, 7.341]], "W": [[0.372, 8.407, 5.891], [4.051, 6.006, 0.445], [1.054, 2.767, 2.282], [7.222, 1.973, 5.094], [5.27, 2.966, 1.961]]}}, "structure_relaxed_by_dft": {"cubic_cell_side_angstrom": 10.663, "positions_angstrom": {"Ga": [[1.94, 7.353, 2.92], [9.175, 4.206, 10.496], [10.589, 0.975, 4.978], [9.697, 5.752, 2.626]], "O": [[5.492, 6.223, 10.076], [9.639, 9.795, 1.329], [5.891, 6.133, 7.302], [1.229, 4.681, 4.912], [5.926, 7.135, 4.484], [9.457, 8.791, 5.002], [1.287, 3.649, 0.644], [5.412, 4.111, 3.367], [6.782, 9.144, 8.596], [7.95, 2.843, 8.445], [5.816, 1.024, 9.21], [3.23, 2.46, 9.613], [9.123, 7.414, 10.351], [1.782, 9.03, 7.056], [3.214, 7.54, 0.134], [8.241, 7.434, 2.46], [0.929, 7.18, 9.639], [10.496, 3.997, 2.773], [0.995, 9.967, 5.037], [6.215, 1.774, 3.573], [3.097, 0.42, 7.971], [4.242, 4.025, 0.945], [10.033, 3.18, 6.47], [3.494, 7.612, 4.009], [8.737, 0.409, 8.949], [10.496, 4.734, 9.222], [7.077, 3.576, 5.849], [6.677, 2.924, 0.842], [4.117, 1.947, 6.053], [3.459, 10.554, 4.026], [0.371, 6.812, 1.925], [9.079, 5.895, 4.415], [4.756, 9.335, 2.068], [0.465, 6.605, 6.912], [2.442, 3.955, 7.42], [5.501, 6.269, 1.794], [5.296, 3.778, 8.099], [7.255, 8.407, 6.266], [8.751, 5.697, 7.146], [9.296, 2.428, 0.088], [6.68, 8.401, 0.501], [0.961, 7.334, 4.584], [4.296, 1.492, 1.903], [0.771, 2.022, 8.918], [2.499, 3.061, 3.265], [1.203, 9.644, 9.808], [8.531, 5.109, 1.339], [3.477, 7.127, 7.41], [7.035, 9.488, 3.706], [3.137, 5.264, 9.544], [1.708, 8.958, 1.964], [3.053, 5.896, 2.203], [3.669, 10.453, 0.037], [0.306, 1.377, 3.199], [3.953, 4.879, 5.429], [6.891, 0.219, 0.763], [7.828, 5.236, 9.583], [6.961, 0.662, 6.326], [9.759, 0.419, 6.609], [1.538, 1.633, 5.743], [1.716, 1.143, 1.16], [9.757, 8.494, 7.566], [4.626, 9.442, 6.005], [4.377, 8.86, 8.873], [8.803, 1.688, 4.486]], "Sn": [[7.168, 4.583, 7.737], [4.971, 9.065, 4.015], [9.882, 6.686, 8.616], [4.009, 5.257, 7.484], [7.802, 9.415, 1.836], [8.232, 9.847, 7.368], [7.574, 1.621, 10.157], [2.106, 0.76, 9.829], [3.078, 10.456, 2.003], [7.871, 7.638, 4.479], [2.826, 0.009, 5.97], [5.528, 9.812, 10.226], [2.577, 3.326, 5.401], [10.256, 5.038, 5.865], [4.549, 5.881, 3.71], [7.272, 6.5, 0.526], [9.721, 1.935, 7.956], [1.695, 3.841, 9.358], [2.46, 8.231, 8.856], [4.452, 1.946, 8.071], [0.181, 8.405, 0.583], [5.479, 8.136, 7.324]], "W": [[0.357, 8.381, 5.889], [4.031, 5.987, 0.476], [1.037, 2.751, 2.258], [7.165, 1.945, 5.07], [5.269, 2.946, 1.961]]}}, "run_times": ["melt and quench on the learned potential PET-MAD-S 1.6 (with VASP's single points, to correct its pressure), 6 runs (96 to 101 atoms): 1,957 to 4,103 s each on 16 vCPUs (AMD EPYC, Intel Xeon).", "r²SCAN+rVV10 relaxation in VASP, 6 runs (96 to 101 atoms): 1,339 to 3,796 s each on 16 vCPUs (AMD EPYC, Intel Xeon).", "r²SCAN response to a field in VASP, 4 runs (96 to 101 atoms): 1,875 to 3,760 s each on 16 vCPUs (AMD EPYC, Intel Xeon).", "r²SCAN+rVV10 force constants in VASP, 4 runs (96 to 101 atoms): 1,147 to 1,766 s each on 16 vCPUs (AMD EPYC, Intel Xeon).", "r²SCAN+rVV10 elastic constants in VASP, 6 runs (96 to 101 atoms): 2,262 to 4,614 s each on 16 vCPUs (AMD EPYC, Intel Xeon).", "HSE06 levels in VASP, 4 runs (96 to 101 atoms): 297 to 506 s each on 16 vCPUs (AMD EPYC, Intel Xeon).", "r²SCAN optical spectrum in VASP, 4 runs (96 to 101 atoms): 1,223 to 3,712 s each on 16 vCPUs (AMD EPYC, Intel Xeon)."]}